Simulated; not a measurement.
{"property": "capture of carriers at a defect's level", "host": "silicon", "formula": "Si", "space_group": "Fd-3m", "defect": "Bi on a site of Si next to an interstitial N", "symbol": "Bi_Si–N_i", "level": "(+1/0)", "series": ["Capture at the levels of Bi_Si–N_i in silicon", "Capture at the (+1/0) level of Bi_Si in silicon, alone and with a neighbouring defect", "Capture at the (+1/0) level of N_i in silicon, alone and with a neighbouring defect"], "method": "Every value is calculated by DFT, and not measured, in our plane-wave PAW DFT code. Each is under its method's name: the screened hybrid HSE06; DD-r²SCAN, which is r²SCAN with a share of 1/ε∞ = 0.089 of unscreened exact exchange; the middle-range hybrid HISS; or plain r²SCAN, whose gap is too narrow. The cell has 216 sites, on r²SCAN's lattice, with a shifted 2×2×2 k-mesh and smooth cutoffs centred on 480 eV (HSE06 and HISS) and 510 eV (DD-r²SCAN and r²SCAN). Each charge's start came from a search of many sites, shapes and spins in r²SCAN and HSE06, on an earlier build. HSE06 relaxed those starts. To find two states that a downhill path joins, one charge's structure is then given the other charge and relaxed. Each method relaxed both states at those spins, and followed each along the line through the minima, with closed shells kept unpolarised. Lower electronic states were searched for at both minima's structures, and not at the other points. The points take a looser SCF tolerance than the default, which moved a test's energy by under 0.2 meV. Where the carrier leaves its orbital on the defect, the difference of the two curves is extended as a straight line. Levels have Kumagai and Oba's correction (Phys. Rev. B 89, 195205), and count from that method's own band edges. Cross-sections follow Alkauskas, Yan and Van de Walle (Phys. Rev. B 90, 075202), on each method's anharmonic curves. All take HSE06's electron–phonon coupling with the bands within 26 meV of the edge, uncorrected for the cell's charge, and a point charge's Sommerfeld factor at HSE06's harmonic mean mass. That analysis is by our own code. There is no spin–orbit coupling, dispersion term, vibrational entropy or narrowing of the gap by vibrations.", "lab_check": {"result": "This kind missed most of the marks that were set before it was compared with measurements. Only its levels passed. The figures are HSE06's, mostly for Si, Ge and GaN, and no gate oxide or silicon nitride was checked.", "levels": "Passed in HSE06 and DD-r²SCAN, and missed in the other two. 55 of 57 were found, and missed by 0.13 eV on average (10% of the gap), and by up to 0.67. DD-r²SCAN's missed by 0.13, HISS's by 0.18 and r²SCAN's by 0.28. Differences within a host missed by 0.14 eV, which is 90% of their mean size, though those over 0.2 eV had the right sign in 93% of pairs. The only three in oxides (Ga₂O₃ and ZnO) were all about 0.4 eV too shallow (34 to 71% of their depth). HSE06's gaps of GaN and AlN are 8% too narrow, and the other hybrids' 5 to 16% too wide. Oxides' gaps may be further off.", "relaxation_energies": "Missed. 20 were too large by 0.17 eV on average (53% of the measured mean), as an offset and not a factor, and the other hybrids' were larger still. In GaN about 0.07 eV of that comes from how the measured ones are defined. Changes within a host were good to 28%, and those over 0.1 eV had the right sign in 96% of pairs. Ten phonon energies were 37% too low, largely as they leave out the ions beyond the cell.", "light": "Missed. All 16 energies were too low, by 0.45 eV on average (17%; DD-r²SCAN's missed by 12% and HISS's by 11%) and by up to 1.3 in ZnO, though changes over 0.2 eV within a host all had the right sign. Ten widths in GaN were within 11% on average, but their order was unreliable.", "cross_sections": "Missed badly. 30 of 44 got a value. The 16 that release under three times their relaxation energy were off by a median factor of 10, and by up to 10⁵. The other 14 were off by a median factor of about 6,000, and by up to 10¹⁰ or more, nearly all too low, as were all 7 at attractive centres.", "barriers": "Missed. The cross-sections' own had a value for only 11, which missed by 0.02 eV on average, or as much as their size. Of the 16 classical barriers on the curves, 8 were under 0.1 eV, and the rest were 0.12 to 2.3 eV. So a high barrier or a small cross-section here doesn't show that the real capture is slow."}, "known_error": "A random sample, of 69 levels of 25 defects, was repeated in HSE06 in a cell about twice as large, at one k-point. In gaps over 2 eV the levels moved by 0.3% of the gap on average, the relaxation energies by 1.5% of their mean and the barriers by 5% of theirs. In narrower gaps those were 1.3%, 7% and 27%, the last mostly in a few cases. Cross-sections typically moved under twofold, but at worst by over 10⁵ (in Ge). By the later, fuller set of those repeats, about one in nine distances between the minima, and one in seven Huang–Rhys factors, moved by 10% or more. Searching 26 crossings in all coordinates changed their barriers by about 20% of their mean, and lowered 5 by over 0.1 eV. In a small cell, VASP's HSE06 repeated 172 sums of the two relaxation energies to 0.3% of their mean in the wider gaps, and to 0.5% in the narrower. In one more it ended in another electronic state, and was 55% higher. A barrier that rests on an extended curve is rough. Searching 61 defects again, with three times the random moves, found a lower state at 7 of their 183 stable charges (4%).", "definitions": "Q is the mass-weighted distance along the straight line from the higher charge's minimum (x = 0) to the lower's (x = 1). A charge's relaxation energy is its energy at the other's structure above its own minimum. Its phonon energy is from the cell's curvature along Q about that minimum, and its Huang–Rhys factor counts the phonons in its relaxation. A barrier on the curves is the least classical energy at which the two states meet, with the carrier at its band's edge. Tunnelling or a crossing off the line can make a real activation energy far lower, and a repulsive centre's field adds to it. Marcus's is (released − λ)²/4λ, for the mean relaxation energy λ, where the two are within twofold. A capture is inverted if it releases more than the final charge's relaxation energy. Light's energies are vertical ones, between the level and that band's edge. They're given where they lie in the gap and both charges keep the carrier on the defect, and don't show that it glows. A width is at half height, for a Gaussian. It takes one vibration along the line for all those in the cell, and so is narrower than they would give wherever soft and stiff ones both take part. A cross-section is for direct capture by many phonons alone, into one final structure, and is the coefficient over √(3kT/m), with the density-of-states mass. It leaves out capture through excited or hydrogen-like states, other vibrations, Auger capture and light, so a real one can be far larger. The carrier is taken to be in its band, though many oxides trap holes by themselves. A host's atom between the sites, with an empty site beside it, has sometimes just swung aside by about 1 Å, with its bonds whole. A small v is a vacancy.", "notes_with_values_in_HSE06_unless_they_name_another_method": ["Some of these results are doubtful; see the notes after them."], "band_gap_eV": {"HSE06": 1.14, "DD-r²SCAN": 1.15, "HISS": 1.42, "r²SCAN": 0.77}, "level_above_valence_band_eV": {"HSE06": 0.34, "DD-r²SCAN": 0.34, "HISS": 0.54, "r²SCAN": 0.14}, "distance_between_the_minima_u½Å": {"HSE06": 4.15, "DD-r²SCAN": 3.79, "HISS": 4.47, "r²SCAN": 3.68}, "longest_move_of_an_atom_Å": {"HSE06": 0.23, "DD-r²SCAN": 0.21, "HISS": 0.27, "r²SCAN": 0.2}, "states": [{"charge": 1, "net_spin_μB": 1, "structure_in_HSE06": "One N lies between the sites, with 3 Si at 1.73 to 1.75 Å. One Bi lies on a 4-fold site of Si, with 5 Si at 2.64 to 3.38 Å. Those two atoms are 3.93 Å apart. Of the host's other atoms, these have drawn apart: Si–Si from 2.36 to 3.07 Å.", "relaxation_energy_eV": {"HSE06": 0.31, "DD-r²SCAN": 0.29, "HISS": 0.38, "r²SCAN": 0.23}, "phonon_energy_meV": {"HSE06": 9, "DD-r²SCAN": 10, "HISS": 10, "r²SCAN": 10}, "Huang_Rhys_factor": {"HSE06": 35.0, "DD-r²SCAN": 29.0, "HISS": 39.0, "r²SCAN": 24.0}}, {"charge": 0, "net_spin_μB": 0, "structure_in_HSE06": "One N lies between the sites, with 3 Si at 1.71 to 1.76 Å. One Bi lies on a 4-fold site of Si, with 4 Si at 2.61 to 2.84 Å. Those two atoms are 4.30 Å apart. Of the host's other atoms, these have drawn apart: Si–Si from 2.36 to 3.15 Å.", "relaxation_energy_eV": {"HSE06": 0.42, "DD-r²SCAN": 0.39, "HISS": 0.55, "r²SCAN": 0.33}, "phonon_energy_meV": {"HSE06": 20, "DD-r²SCAN": 20, "HISS": 22, "r²SCAN": 19}, "Huang_Rhys_factor": {"HSE06": 21.0, "DD-r²SCAN": 19.0, "HISS": 25.0, "r²SCAN": 17.0}}], "electron_capture": {"reaction": "Bi_Si–N_i(+1) + e⁻ → Bi_Si–N_i(0)", "centre": "attractive", "energy_released_eV": {"HSE06": 0.8, "DD-r²SCAN": 0.81, "HISS": 0.89, "r²SCAN": 0.63}, "barrier_rests_on_an_extended_curve_in": "HISS", "barrier_on_the_curves_eV": {"HSE06": "not found, as the level stops moving", "DD-r²SCAN": "not found, as the level stops moving", "HISS": 0.1, "r²SCAN": "not found, as the level stops moving"}, "Marcus's_barrier_eV": {"HSE06": 0.13, "DD-r²SCAN": 0.17, "HISS": 0.1, "r²SCAN": 0.11}, "emitted_light_eV": {"HSE06": 0.38, "DD-r²SCAN": 0.42, "HISS": 0.33, "r²SCAN": 0.31}, "its_width_at_0_K_eV": {"HSE06": 0.14, "DD-r²SCAN": 0.15, "HISS": 0.14, "r²SCAN": 0.13}, "absorbed_light_that_frees_the_carrier_eV": {"HSE06": 1.1, "DD-r²SCAN": 1.1, "HISS": 1.26}, "doubts_on_the_cross_section": "An attractive centre often captures much faster through its hydrogen-like states.", "direct_multiphonon_cross_section_at_300_K_cm²": {"HISS": 2.4e-14}, "in_HSE06": {"coupling_eV_per_u½Å": 0.023, "coupling_taken_at": "Bi_Si–N_i(0)", "Sommerfeld_factor_at_300_K": 7.4}}, "hole_capture": {"reaction": "Bi_Si–N_i(0) + h⁺ → Bi_Si–N_i(+1)", "centre": "neutral", "energy_released_eV": {"HSE06": 0.34, "DD-r²SCAN": 0.34, "HISS": 0.54, "r²SCAN": 0.14}, "barrier_rests_on_an_extended_curve_in": "HSE06, DD-r²SCAN and HISS", "barrier_on_the_curves_eV": {"HSE06": 0.0, "DD-r²SCAN": 0.0, "HISS": 0.03, "r²SCAN": 0.01}, "Marcus's_barrier_eV": {"HSE06": 0.0, "DD-r²SCAN": 0.0, "HISS": 0.0, "r²SCAN": 0.02}, "emitted_light_eV": {"DD-r²SCAN": 0.05, "HISS": 0.16}, "absorbed_light_that_frees_the_carrier_eV": {"HSE06": 0.76, "DD-r²SCAN": 0.73, "HISS": 1.09, "r²SCAN": 0.47}, "direct_multiphonon_cross_section_at_300_K_cm²": {"HSE06": 1.7e-14, "DD-r²SCAN": 1.4e-14, "HISS": 7.9e-15, "r²SCAN": 5.6e-15}, "its_range_among_the_hybrids_in_decades": 0.3, "in_HSE06": {"coupling_eV_per_u½Å": 0.0096, "coupling_taken_at": "Bi_Si–N_i(+1)", "Sommerfeld_factor_at_300_K": 1.0, "coefficient_at_300_K_cm³_per_s": 2.6e-07, "cross_section_cm²": {"150 K": 2.9e-14, "450 K": 1.1e-14}, "its_activation_energy_near_300_K_eV": -0.02}}, "agreement_between_methods": {"the_level_lies": {"in the gap's lower half": "HSE06, DD-r²SCAN, HISS and r²SCAN"}, "the_electron's_capture_is": {"inverted": "HSE06, DD-r²SCAN, HISS and r²SCAN"}, "the_hole's_capture_is": {"inverted": "HSE06, DD-r²SCAN and HISS", "not inverted": "r²SCAN"}, "range_of_λ_among_the_hybrids_as_percent_of_its_mean": 33}, "atoms_in_HSE06": {"orbital_that_takes_the_carrier": "By Löwdin's projections at x = 0.5 and one k-point, which can make like atoms differ, it has 27% on Si1 (mostly p), 16% on Si6 (mostly p) and 13% on Bi1 (mostly p), and 8% on the half of the atoms that is furthest from the defect.", "bonds_and_near_distances_that_change_most_Å_from_+1_to_0": ["Si1–Si2 2.576 → 2.267", "Si6–Bi1 2.710 → 2.611", "Si2–Bi1 2.766 → 2.844", "Si3–N1 1.754 → 1.709", "Si8–Si6 2.344 → 2.307", "Si7–Si3 2.414 → 2.376"], "columns": "atom | place at x = 0, in Å from the defect's middle | move to x = 1, in Å | moments at x = 0 and 1, in μB", "nearest_atoms": ["Bi1 | 1.34 -1.34 0.50 | 0.12 -0.12 -0.12 | 0.09 0.00", "N1 | -1.34 1.34 -0.50 | -0.16 0.16 -0.03 | 0.04 0.00", "Si1 | -1.00 1.00 1.15 | -0.01 0.01 -0.10 | 0.29 0.00", "Si2 | -0.21 0.21 -1.17 | -0.09 0.09 0.19 | 0.03 0.00", "Si3 | -2.53 2.53 -1.03 | -0.13 0.13 -0.04 | 0.02 0.00", "Si4 | 0.01 -2.98 2.09 | 0.07 0.01 -0.03 | 0.00 0.00", "Si5 | 2.98 -0.01 2.09 | -0.01 -0.07 -0.04 | 0.00 0.00", "Si6 | 2.99 -2.99 -0.89 | 0.10 -0.10 0.02 | 0.14 0.00", "Si7 | -3.81 3.81 0.56 | -0.06 0.06 0.00 | 0.00 0.00", "Si8 | 4.27 -4.27 0.60 | 0.07 -0.07 0.02 | 0.03 0.00"]}, "curves_in_HSE06": {"columns": "x | Q in u½Å | the cell's energy in eV above its own minimum, of Bi_Si–N_i(+1) | of Bi_Si–N_i(0). Brackets mark a point that the curve leaves out, as one charge's electrons are changing their state there or before it, and a dash one that wasn't obtained.", "points": ["-2.70 | -11.20 | 2.599 | –", "-2.10 | -8.70 | 1.412 | –", "-1.60 | -6.65 | 0.722 | (1.198)", "-0.84 | -3.48 | 0.141 | (0.737)", "0.00 | 0.00 | 0.000 | 0.415", "0.25 | 1.04 | 0.011 | 0.281", "0.50 | 2.07 | 0.055 | 0.147", "0.75 | 3.11 | 0.147 | 0.043", "1.00 | 4.15 | 0.306 | 0.000", "1.47 | 6.09 | (0.781) | 0.217", "1.75 | 7.28 | – | 0.639", "2.06 | 8.55 | – | 1.440", "2.36 | 9.77 | – | 2.646"]}, "host_crystal": {"primitive_cell_Å": ["0.0000 2.7221 -2.7221", "-2.7221 -2.7221 0.0000", "0.0000 2.7221 2.7221"], "supercell_matrix": [[-3, -6, -3], [-3, 0, 3], [-3, 0, -3]], "nearest_image_Å": 16.3, "means_over_directions_in_HSE06": {"optical_permittivity": 11.22, "static_permittivity": 11.2}, "masses_of_one_band_and_valley_in_HSE06": {"electron": {"density_of_states": 0.32, "harmonic_mean": 0.26}, "hole": {"density_of_states": 0.57, "harmonic_mean": 0.22}}}, "notes_on_the_results": {"notes_with_values_in_HSE06_unless_they_name_another_method": ["In HSE06, DD-r²SCAN and r²SCAN the level stops moving along the line before it reaches the conduction band. An excited state, which an extended curve may follow, or other motions could still take it there, so this doesn't show that electrons are captured slowly."]}, "run_times": ["HSE06 relaxation and search for lower electronic states in our DFT code, 3 runs (217 atoms): 43 to 64 s each on one H100.", "HSE06 in our DFT code: both charges' relaxations, the points of both curves, and the searches for lower electronic states (217 atoms): 498 s on one H100.", "HSE06 relaxation of the perfect supercell, and band edges in the primitive cell, in our DFT code (216 atoms): 28 s on one H200.", "HSE06 electron–phonon couplings with the band edges in our DFT code (217 atoms): 558 s on one H100.", "DD-r²SCAN in our DFT code: both charges' relaxations, the points of both curves, and the searches for lower electronic states (217 atoms): 685 s on one H100.", "DD-r²SCAN relaxation of the perfect supercell, and band edges in the primitive cell, in our DFT code (216 atoms): 21 s on one H200.", "HISS in our DFT code: both charges' relaxations, the points of both curves, and the searches for lower electronic states (217 atoms): 535 s on one H100.", "HISS relaxation of the perfect supercell, and band edges in the primitive cell, in our DFT code (216 atoms): 29 s on one H200.", "r²SCAN in our DFT code: both charges' relaxations, the points of both curves, and the searches for lower electronic states (217 atoms): 3,368 s on 32 vCPUs (Intel Xeon).", "r²SCAN relaxation of the perfect supercell, and band edges in the primitive cell, in our DFT code (216 atoms): 48 s on 32 vCPUs (AMD EPYC)."]}